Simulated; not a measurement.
{"formula": "Pd7Zn", "space_group": "Fm-3m", "property": "relaxed structure and formation energy", "method": {"name": "r²SCAN", "program": "dft", "known_error": "On alloys and other crystals with few anions or none in our tests, it missed measured formation enthalpies by 0.05 eV per atom and volumes by 1.5% on average. Its competing phases and elements may have used one too. Put on one zero, their energies agreed within 0.13 meV per atom in nine of ten, but about one magnetic run in fifty ended in another state."}, "notes": ["A learned potential took the relaxation's first steps, and DFT finished it. No distortion of lower symmetry was looked for, except any that an order of spins or orbitals brings, so the crystal may be unstable against one.", "The hull is built from a list of measured and predicted phases of these elements, in the same method. Most of those were relaxed by a learned potential and then loosely by DFT, which in a few left the potential's cell as it was.", "In our tests the cohesive energies of 22 transition metals missed by 0.4 eV per atom on average, and a compound carries its elements' errors in proportion.", "The states at the Fermi level are averaged over about 0.1 eV.", "A label such as Pd1 counts that element's sites, in the structure's order.", "The formation energy is relative to fcc Pd (ferromagnetic in r²SCAN, unlike the real metal; the moments lower that metal by about 10 meV per Pd atom) and hcp Zn.", "Our list of phases has no other structure of this formula, so none was compared."], "caution": "Some of these results are doubtful; see the notes after them.", "structure": {"cell": {"a": 7.777}, "sites": [["Pd", "4a", 0, 0, 0], ["Pd", "24d", 0, 0.25, 0.25], ["Zn", "4b", 0.5, 0.5, 0.5]], "relaxed_in": "r²SCAN", "before_relaxation": {"source": "a calculated one from the Open Quantum Materials Database", "space_group": "Fm-3m", "cell": {"a": 7.87}, "sites": [["Pd", "4a", 0, 0, 0], ["Pd", "24d", 0, 0.25, 0.25], ["Zn", "4b", 0.5, 0.5, 0.5]]}}, "values": {"formation_energy_eV_per_atom": -0.177, "energy_above_hull_meV_per_atom": 8, "cohesive_energy_eV_per_atom": 3.95, "band_gap_eV": 0.0, "states_at_fermi_level_per_eV_per_atom": 1.36, "unenhanced_sommerfeld_coefficient_mJ_per_K2_per_mol_of_atoms": 3.21, "density_g_per_cm3": 11.44, "volume_Å3_per_atom": 14.7, "magnetic_order": "ferromagnetic", "kind_of_order_is_decided_in_this_method": false, "net_moment_μB_per_formula_unit": 1.14, "dimensions_of_bonding": 3, "is_polar": false, "nearest_neighbours_Å": {"Pd–Pd": 2.75, "Pd–Zn": 2.75}, "neighbours": {"Pd1": "12 Pd at 2.75 Å [cuboctahedron]", "Pd2": "10 Pd at 2.75 Å and 2 Zn at 2.75 Å [cuboctahedron]", "Zn": "12 Pd at 2.75 Å [cuboctahedron]"}, "lowest_mixture_of_other_formulas": [{"formula": "Pd8Zn", "space_group": "I4/mmm", "share_of_atoms": 0.938, "formation_energy_eV_per_atom": -0.166, "structure_is_from": "OQMD"}, {"formula": "Pd2Zn", "space_group": "Pnma", "share_of_atoms": 0.062, "formation_energy_eV_per_atom": -0.48, "structure_is_from": "the Materials Project"}], "energy_above_that_mixture_meV_per_atom": 8}, "notes_on_the_results": {"notes": ["The relaxed crystal is itself among the listed phases, one from OQMD.", "The magnetic order is undecided, since the lowest states are too close to rank with confidence. DFT often gives a metal weak moments that the real one lacks, so this one's may not be real."]}, "run_times": {"relaxation_and_ground_state": ["The learned potential PET-MAD, first guess at the structure, which DFT may not use (8 atoms): 9 s on 4 vCPUs (Intel Xeon).", "r²SCAN single point, 12 runs (8 atoms): from 5 s (7×7×7 k-mesh, light settings) to 22 s (7×7×7 k-mesh, spin-polarised, light settings) on 4 vCPUs (AMD EPYC), summing to 2.6 min.", "r²SCAN single point, 4 runs (spin-polarised, light settings): from 8 s (8 atoms, 7×7×7 k-mesh) to 19 s (16 atoms, 216 k-points) on 16 vCPUs, summing to 49 s.", "r²SCAN relaxation (8 atoms, 7×7×7 k-mesh, spin-polarised, 4 steps): 16 s on 4 vCPUs (AMD EPYC).", "r²SCAN single point with band energies (8 atoms, 9×9×9 k-mesh, bands at 72 k-points, spin-polarised): 26 s on 4 vCPUs (AMD EPYC).", "Together these used 27 vCPU-minutes."]}}